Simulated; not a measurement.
{"formula": "ZrTiO4", "space_group": "P2_12_12", "property": "Raman spectrum", "method": {"name": "harmonic modes at Γ, from force constants, Born charges and Raman tensors by perturbation theory in r²SCAN, with Placzek's formula for a powder's areas at 532 nm and 300 K, off resonance", "program": "The DFT code, with our own scripts for the modes, their symmetries and their areas", "known_error": "In our tests on 40 insulators, half of 110 measured Raman lines were met within 1.4%, and nine in ten within 7%; the line of largest area was the one that is measured strongest in 8 of 10 crystals (whose spectra we took from memory), and no efficiency was set against a measured one."}, "notes": ["Strongest means of largest area. Widths aren't calculated, and a narrow line may stand taller.", "Only a few kinds of bond are examined in naming a mode's motion, so it may also stretch others.", "Stability away from Γ wasn't calculated.", "The remaining notes are on the crystal's structure and ground state.", "In a wide-gap oxide of Ti, V, Nb, Ta, Mo or W, the gap in r²SCAN is typically 0 to 15% below the measured edge of absorption, by our tests."], "caution": "Some of these results are doubtful; see the notes after them.", "structure": {"cell": {"a": 4.738, "b": 5.096, "c": 5.648}, "sites": [["Zr", "2a", 0, 0, 0.0769], ["Ti", "2b", 0, 0.5, 0.4305], ["O", "4c", 0.2169, 0.6607, 0.1493], ["O", "4c", 0.2381, 0.1772, 0.375]], "relaxed_in": "r²SCAN", "starting_structure": "a calculated one from the Materials Project"}, "values": {"lines_allowed_by_symmetry": 33, "strongest_line_cm-1": 489, "strongest_line_percent_of_area": 13, "strongest_line_efficiency_1e-9_per_cm_per_sr": 370, "total_efficiency_1e-9_per_cm_per_sr": 2800, "lines": [{"frequency_cm-1": 103, "symmetry": "B3", "area_percent_of_strongest": 45, "kinetic_energy_and_motion": "Ti 74%, Zr 22%; stretches Ti–O"}, {"frequency_cm-1": 133, "symmetry": "B2", "area_percent_of_strongest": 13, "kinetic_energy_and_motion": "Ti 65%, O 30%; stretches Ti–O"}, {"frequency_cm-1": 137, "symmetry": "A", "area_percent_of_strongest": 62, "kinetic_energy_and_motion": "Zr 75%"}, {"frequency_cm-1": 177, "symmetry": "B3", "area_percent_of_strongest": "<1", "kinetic_energy_and_motion": "O 80%, Zr 19%"}, {"frequency_cm-1": 177, "symmetry": "B2", "area_percent_of_strongest": 2, "kinetic_energy_and_motion": "O 57%, Zr 30%"}, {"frequency_cm-1": 195, "symmetry": "B3", "area_percent_of_strongest": 7, "kinetic_energy_and_motion": "O 71%, Zr 24%"}, {"frequency_cm-1": 197, "symmetry": "B2", "area_percent_of_strongest": 22, "kinetic_energy_and_motion": "Zr 57%, O 34%"}, {"frequency_cm-1": 245, "symmetry": "B3", "area_percent_of_strongest": 6, "kinetic_energy_and_motion": "Zr 51%, O 25%, Ti 24%"}, {"frequency_cm-1": 266, "symmetry": "B1", "area_percent_of_strongest": 6, "kinetic_energy_and_motion": "O 60%, Zr 39%"}, {"frequency_cm-1": 277, "symmetry": "B2", "area_percent_of_strongest": 5, "kinetic_energy_and_motion": "O 54%, Zr 30%, Ti 17%"}, {"frequency_cm-1": 278, "symmetry": "A", "area_percent_of_strongest": 8, "kinetic_energy_and_motion": "O 54%, Ti 28%, Zr 18%"}, {"frequency_cm-1": 300, "symmetry": "A", "area_percent_of_strongest": 43, "kinetic_energy_and_motion": "O 59%, Ti 41%"}, {"frequency_cm-1": 320, "symmetry": "B2", "area_percent_of_strongest": 27, "kinetic_energy_and_motion": "O 89%"}, {"frequency_cm-1": 322, "symmetry": "B3", "area_percent_of_strongest": 16, "kinetic_energy_and_motion": "O 68%, Ti 21%; stretches Ti–O"}, {"frequency_cm-1": 343, "symmetry": "B1", "area_percent_of_strongest": 11, "kinetic_energy_and_motion": "Ti 54%, O 39%"}, {"frequency_cm-1": 351, "symmetry": "A", "area_percent_of_strongest": 36, "kinetic_energy_and_motion": "O 86%"}, {"frequency_cm-1": 373, "symmetry": "B2", "area_percent_of_strongest": 19, "kinetic_energy_and_motion": "O 58%, Ti 32%; stretches Ti–O"}, {"frequency_cm-1": 399, "symmetry": "B1", "area_percent_of_strongest": 44, "kinetic_energy_and_motion": "O 93%"}, {"frequency_cm-1": 399, "symmetry": "A", "area_percent_of_strongest": 96, "kinetic_energy_and_motion": "O 98%; stretches Ti–O"}, {"frequency_cm-1": 406, "symmetry": "B3", "area_percent_of_strongest": 23, "kinetic_energy_and_motion": "O 97%"}, {"frequency_cm-1": 417, "symmetry": "B1", "area_percent_of_strongest": 6, "kinetic_energy_and_motion": "O 94%; stretches Ti–O"}, {"frequency_cm-1": 451, "symmetry": "B3", "area_percent_of_strongest": 8, "kinetic_energy_and_motion": "O 51%, Ti 34%, Zr 15%; stretches Ti–O"}, {"frequency_cm-1": 458, "symmetry": "B2", "area_percent_of_strongest": 20, "kinetic_energy_and_motion": "O 87%"}, {"frequency_cm-1": 478, "symmetry": "B3", "area_percent_of_strongest": 2, "kinetic_energy_and_motion": "O 88%"}, {"frequency_cm-1": 489, "symmetry": "A", "area_percent_of_strongest": 100, "kinetic_energy_and_motion": "O 98%; stretches Ti–O"}, {"frequency_cm-1": 495, "symmetry": "B1", "area_percent_of_strongest": 6, "kinetic_energy_and_motion": "O 85%"}, {"frequency_cm-1": 510, "symmetry": "B2", "area_percent_of_strongest": "<1", "kinetic_energy_and_motion": "O 65%, Ti 25%; stretches Ti–O"}, {"frequency_cm-1": 559, "symmetry": "A", "area_percent_of_strongest": 29, "kinetic_energy_and_motion": "O 96%"}, {"frequency_cm-1": 580, "symmetry": "B2", "area_percent_of_strongest": 29, "kinetic_energy_and_motion": "O 96%"}, {"frequency_cm-1": 614, "symmetry": "B3", "area_percent_of_strongest": 43, "kinetic_energy_and_motion": "O 84%"}, {"frequency_cm-1": 642, "symmetry": "A", "area_percent_of_strongest": 17, "kinetic_energy_and_motion": "O 99%; stretches Ti–O"}, {"frequency_cm-1": 687, "symmetry": "B1", "area_percent_of_strongest": "<1", "kinetic_energy_and_motion": "O 100%"}, {"frequency_cm-1": 791, "symmetry": "B1", "area_percent_of_strongest": 3, "kinetic_energy_and_motion": "O 97%; stretches Ti–O"}], "optical_modes_by_where_symmetry_allows_them": {"Raman": "8A", "Raman and infrared": "7B1 + 9B2 + 9B3"}, "mean_electronic_permittivity": 5.65}, "ground_state": {"method": "r²SCAN", "program": "dft", "energy_above_hull_meV_per_atom": 56, "magnetic_order": "none"}, "notes_on_the_results": {"notes": ["The line at 399 cm⁻¹ is 96% as strong as the strongest, so a small error could make them change places.", "In the vibration at 489 cm⁻¹, with the largest move of an atom taken as 0.1 Å, the first-order changes of length include −0.08 to +0.11 Å for Ti–O (1.89 to 2.06 Å long, and changing most at 1.89) and −0.05 to +0.04 Å for Zr–O (2.03 to 2.22 Å long, and changing most at 2.22).", "For the three strongest lines, the sites with at least 15% of the kinetic energy are: O2 (66%) and O1 (32%) in the A line at 489 cm⁻¹; O2 (78%) and O1 (20%) in the A line at 399 cm⁻¹; Zr (75%) in the A line at 137 cm⁻¹. An element's sites are numbered in the structure's order.", "Polar modes are given at their transverse frequencies, with only the Raman area that is scattered within about 15 cm⁻¹ of those. Their longitudinal and oblique waves scatter at other frequencies, up to 806 cm⁻¹, and are left out of the lines, the total and the shares.", "The remaining notes are on the crystal's structure and ground state.", "Another structure of this formula, one from Alexandria in space group P2/c, lies 52 meV per atom below the crystal."]}, "run_times": {"this_property": ["r²SCAN DFPT Γ-point phonons, permittivity and Born charges with their ground state (12 atoms, 72 k-points, further k-points of its own for the field's response): 71 s on 4 vCPUs (Intel Xeon 6975P-C).", "r²SCAN DFPT Raman tensors and χ⁽²⁾ with their ground state (12 atoms, 36 k-points, 80-point k-mesh for the density and further k-points of its own for the field's response): 58 s on 16 vCPUs (Intel Xeon).", "Together these used 20 vCPU-minutes."]}}